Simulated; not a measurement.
{"material": "amorphous Si₀.₆Hf₀.₄O₂ on 3C-SiC", "family": "amorphous insulators on silicon, germanium and other cubic channels", "design": {"channel": "3C-SiC", "host": "Si", "guest": "Hf", "share": 0.4, "nitrogen": 0}, "what": "band alignment of amorphous Si₀.₆Hf₀.₄O₂ and 3C-SiC(001), as the mean of 10 stacks", "method": "A stack is periodic, with two abrupt interfaces on 3C-SiC(001), and has no native oxide, interlayer, hydrogen or fixed charge. Both of the channel's faces end in Si. The insulator has just enough extra anions to take the electrons of the faces' cut bonds. The insulator was melted and quenched between the faces by the learned potential PET-MAD, with every mass set to 25 u, under restraints that keep the channel whole, its back bonds free of anions, the anions apart and the film unpolarised. Then r²SCAN relaxed it for up to about eight steps at one k-point, with the channel's inner planes held, and lined up the two sides by the potentials at their atoms. The insulator's edges are medians over 6 cells of the glass alone, which PET-MAD quenched and r²SCAN relaxed. They are from PBE0 with 1/ε∞ of exact exchange, in one snapshot of PET-MAD's zero-point and 300 K vibrations. The channel's edges are HSE06's at r²SCAN's lattice, with the valence edge raised as spin–orbit coupling raises r²SCAN's. The code is our DFT code, but for the channel's lattice and spin–orbit shift and the glass's ε∞, which are VASP's. The optical permittivity is from r²SCAN in VASP.", "check_against_measurements": {"summary": "This method failed its check, against internal photoemission from one group on 12 channels and photoemission from seven groups on silicon. Between channels, a change in the insulator's conduction edge over the channel's valence edge was 0.68 eV off (root mean square), where 0.5 was allowed and predicting no change gives 0.70. A change of insulator was 0.69 eV off for electrons, against 0.64, and 0.87 for holes, against 0.92. Without silica, both were about twice as far off as predicting no change. Against internal photoemission, the conduction edges of insulators other than silica lay 0.5 eV too low on silicon, on average, and 0.5 eV too high on germanium. Barriers for holes were 0.7 eV too high on average, and Al₂O₃'s and HfO₂'s on silicon 0.9 to 2.3 eV too high. Nine of the alloy channels weren't compared, SiGe among them. The channel's gap, which the barrier for electrons subtracts, is unchecked, as are the density, the permittivity and the bonds.", "properties": {}}, "caveats": ["The potential feels no long-range field, and it sets where the ions near the interface end up, and so the interface's dipole. Melting eight pairs again in r²SCAN moved their mean barriers by up to 0.7 eV, and the standard errors leave that out.", "A stack has a gap if r²SCAN gives it over 0.3 eV at its one k-point. The others are averaged in, and the mean is unsound if they are the majority.", "By our own rule, a cell is partly crystallised if its cations' strongest Bragg peak is over half a perfect crystal's. Glassy ones have 0.15 to 0.4 of it, and some lie between.", "The hybrid's gaps of these glasses can miss those of real films by about 2 eV either way. Silica's is 9.9 eV against a measured 8.9 (Afanas'ev and Stesmans, 2000)."], "against_photoemission": "This very pair wasn't compared. In the check's SiO₂ on 3C-SiC, the insulator's conduction edge over the channel's valence edge is within 0.1 eV of one group's measured value, and the barrier for holes is 1.09 eV above what follows from that group's gap of the insulator. This design may miss by another amount.", "percent_of_stacks_with_a_gap": 100.0, "channel_gap_ev": 2.221, "values": {"electron_barrier_ev": 2.93, "hole_barrier_ev": 2.829, "insulator_gap_ev": 7.98, "density_g_cm3": 4.301, "optical_permittivity": 2.578}, "standard_errors_of_sampling": {"electron_barrier_ev": 0.182, "hole_barrier_ev": 0.145, "insulator_gap_ev": 0.139, "density_g_cm3": 0.071, "optical_permittivity": 0.025}, "standard_deviation_between_stacks_ev": 0.428, "with_the_glass_edges_from": {"r2scan": {"electron_barrier_ev": 2.18, "hole_barrier_ev": 0.915}, "hse06": {"electron_barrier_ev": 2.368, "hole_barrier_ev": 1.696}, "dielectric_dependent_pbe0_at_rest": {"electron_barrier_ev": 3.178, "hole_barrier_ev": 2.983}}, "partly_crystallised_but_counted_with_the_rest": {"stacks": "0 of 10", "cells_of_the_glass": "0 of 6"}, "definitions": "The barrier for holes is the channel's valence edge less the insulator's, and that for electrons is the insulator's conduction edge less the channel's. By our own rule, the glass's valence edge passes over one filled level for every 20 anions, which in oxides usually puts it 0.2 to 0.7 eV under the highest, and with nitrogen can put it further. Its conduction edge passes over up to as many empty levels that are spread over fewer than ten atoms.", "run_times": ["r²SCAN and HSE06 on the channel's crystal in our DFT code (8 atoms): 9 s on 16 vCPUs (AMD EPYC).", "melt, quench and vibrations of the glass with PET-MAD, 6 runs (105 atoms): 2,410 to 2,754 s each on 4 vCPUs (AMD EPYC).", "r²SCAN relaxation of the glass in our DFT code, 6 runs (105 atoms): 123 to 707 s each on 16 vCPUs (AMD EPYC, Intel Xeon).", "levels of the glass in our DFT code, once with HSE06 and twice with dielectric-dependent PBE0, 6 runs (105 atoms): 325 to 522 s each on 16 vCPUs (AMD EPYC).", "melt and quench of the insulator on the channel with PET-MAD, 10 runs (240 atoms): 622 to 1,269 s each on 16 vCPUs (AMD EPYC, Intel Xeon).", "r²SCAN relaxation of the stack in our DFT code, 10 runs (240 atoms): 90 to 323 s each on 16 vCPUs (AMD EPYC, Intel Xeon)."]}